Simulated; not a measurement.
{"formula": "Nb2Ru3Si2", "space_group": "R3m", "property": "effective masses", "method": {"name": "r²SCAN without spin–orbit coupling or phonons, as the bare bands' conductivity masses, averaged over each edge's carriers at 300 K", "program": "The DFT code and BoltzTraP2 26.3.1", "known_error": "We have no test on the edges of a gap that may lie between d levels, whose masses depend strongly on the functional."}, "notes": ["A carrier's mass is the harmonic mean over directions.", "The distance to the next band is the least at one k-point, among the states within 0.1 eV of the edge.", "Spin–orbit coupling splits a degenerate valence top, and can make the holes' density-of-states mass lighter.", "Coordinates of k are in the reciprocal axes of the conventional cell.", "The remaining notes are on the crystal's structure and ground state.", "In an intermetallic compound, boride, carbide or silicide of a transition metal, the gap in r²SCAN can be too wide as well as too narrow."], "caution": "Some of these results are doubtful; see the notes after them.", "structure": {"cell": {"a": 4.24, "c": 20.675}, "sites": [["Nb", "3a", 0, 0, 0], ["Nb", "3a", 0, 0, 0.4889], ["Ru", "3a", 0, 0, 0.1217], ["Ru", "3a", 0, 0, 0.6185], ["Ru", "3a", 0, 0, 0.871], ["Si", "3a", 0, 0, 0.2504], ["Si", "3a", 0, 0, 0.7412]], "relaxed_in": "r²SCAN", "starting_structure": "a calculated one from the Open Quantum Materials Database"}, "values": {"electron_mass_mₑ": 0.3, "electron_masses_by_direction_mₑ": {"in the ab plane": 0.33, "along c": 0.25}, "electron_density_of_states_mass_mₑ": 0.66, "effective_density_of_conduction_states_at_300_K_per_cm3": 1.3e+19, "conduction_bottom_at": "zone-boundary point k = (0, 0.5, 1)", "distance_to_the_next_conduction_band_eV": 1.09, "hole_mass_mₑ": 0.62, "hole_masses_by_direction_mₑ": {"in the ab plane": 0.44, "along c": 2.9}, "hole_density_of_states_mass_mₑ": 1.5, "effective_density_of_valence_states_at_300_K_per_cm3": 4.8e+19, "valence_top_at": "Γ", "distance_to_the_next_valence_band_eV": 0.0}, "ground_state": {"method": "r²SCAN", "program": "dft", "energy_above_hull_meV_per_atom": 45, "magnetic_order": "none"}, "notes_on_the_results": {"notes": ["Two bands meet at the valence top.", "The gap of these bands, 0.24 eV, is well under HSE06's with spin–orbit coupling, 0.65, but HSE06 can overstate the gaps of such compounds, so either may be the nearer."]}, "run_times": {"this_property": ["r²SCAN single point with band energies, 5 runs (7 atoms, 242 k-points): from 9 s (bands at 1 k-point) to 33 s (bands at 280 k-points) on 4 vCPUs (AMD EPYC), summing to 1.8 min.", "r²SCAN single point with band energies, 2 runs (7 atoms, 242 k-points, bands at 320 k-points): 12 s each on 16 vCPUs (AMD EPYC).", "BoltzTraP2, band interpolation and Boltzmann transport (7 atoms, 4 bands, 799 irreducible k-points): 56 s on 4 vCPUs (AMD EPYC).", "Together these used 17 vCPU-minutes."]}}